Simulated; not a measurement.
{"reaction": "[Mn(H₂O)₆]²⁺ + CH₂N₅⁻ ⇌ [Mn(CH₂N₅)(H₂O)₅]⁺ + H₂O", "what": "Binding of CH₂N₅⁻, to give Mn(II) with 1 × 5-aminotetrazolate, at a net charge of +1", "ligand": {"name": "5-aminotetrazolate", "as_a_neutral_molecule": "CH₃N₅", "SMILES_without_its_movable_protons,_and_with_its_donors_numbered": "Nc1[n-:1][n:2][n:3][n:4]1"}, "about": "An equilibrium in water at 25 °C and infinite dilution, of the sort that decides what wet etches, cleans and polishes dissolve and keep in solution. A complex here has one central atom, and is given in its lowest form found, with whatever number of bound waters that has. Ions and ligands are crossed to fill series, so many of these species would really precipitate, polymerise or react further, or form too slowly to be seen, and none of that is considered.", "series": ["Binding of CH₂N₅⁻, to give M(II) with 1 × 5-aminotetrazolate, at a net charge of +1", "Binding of L, with a charge of −1, to give Mn(II) with 1 × L, at a net charge of +1", "Binding of CH₂N₅⁻, to give Mn(II) with n × 5-aminotetrazolate, at a net charge of +2 − n"], "method": {"solvent": "There are two models of the water, both inside a continuum. The fuller one gives each solute 12 explicit outer waters, beyond any that are bound to its centre. The other has no outer waters. The continuum has no hydrogen bonds, and hydrates small or highly charged ions too weakly, so without outer waters a reaction that neutralises charge is often too favourable by many powers of ten.", "structures": "The learned potential OrbMol-v2, with a cheap continuum and corrections from DFT, searched the number of bound waters, the donors, the protons' places, the shape and the conformation. The lowest forms were then relaxed in B3LYP-D4 by PySCF, in C-PCM water with SMD's radii, with def2-SVP on H to F, def2-TZVP on heavier atoms (less the main groups' f functions), and diffuse functions on N, chalcogens and halogens. They were ranked by their free energy in ωB97M-V, the main method, less 8 kJ/mol for each bound water, which is our estimate of its gain from outer waters. The lowest was given outer waters, as were any close second and any likely form with one or two more bound waters, which may last only among outer ones. The lowest of those was then taken, by that method and the potential's vibrations, or by DFT's own where those were in doubt. It's used in every method. The model with no outer waters uses the form from which that cluster was begun, which needn't be its own lowest. Except under its clusters, a species is described below as it is with no outer waters.", "outer_waters": "The learned potential searched about 250 arrangements of the outer waters on that form, and B3LYP-D4 relaxed the whole of the likeliest cluster in which the solute keeps its protons and ligands. Its vibrations are from one-sided differences of DFT's forces, less the potential's estimate of their anharmonic error. A solute X has the chemical potential of X(H₂O)₁₂, less that of (H₂O)₁₂ at a twelfth of the liquid's concentration. One minimum so stands for the liquid's many arrangements. Bound waters may come off as it relaxes, which leaves more than 12 outer ones, and those further ones are subtracted at water's own chemical potential. The solute's conformation isn't searched again among the waters, so it may keep an inner hydrogen bond that they would really open. A free ligand, or an ion with only water's ligands, usually has the mean of two or three independent searches. Any CCSD(T) value with outer waters is ωB97M-V's, plus what CCSD(T) changes in the reaction without them, in which each proton is for this counted as H₃O⁺ less H₂O. There is none if a species has another form among the waters.", "free_energies": "All methods share the terms for nuclear motion: a rigid rotor with B3LYP-D4's unscaled harmonic vibrations, from differences of its forces, with Grimme's free-rotor entropy for modes under about 100 cm⁻¹. Small imaginary wavenumbers, which waters' nearly free turns often give, count as real. The terms include the spin's multiplicity and the symmetry number, which for a complex and its clusters is that of its donors on the nearest ideal polyhedron, halved if it's chiral and its ligand isn't. A linear complex has the whole molecule's, if that is larger. Other forms, conformers and orbital degeneracy aren't counted. Solutes are at 1 mol/L, and water is the pure liquid.", "energies": "Final energies are single points by PySCF, in the def2-TZVPD basis with density fitting, in SMD's continuum of water at 25 °C, with SMD18's radii for Br and I and at least 2 Å for each metal. Elements past Kr have def2's scalar-relativistic core potentials, and there is no other relativity, no spin–orbit coupling and no counterpoise correction. The second continuum is C-PCM, with 1.2 times the van der Waals radii (1.32 Å for H, and at least 2.4 Å for metals) and no surface tensions. The values in a vacuum are on the same structures. There most ions with two or more negative charges don't bind their last electrons, which only the basis holds in. Open shells are unrestricted. Several fillings of the centre's open shell were tried where its levels lie close.", "water": "With outer waters, a water molecule's chemical potential is the step from (H₂O)₁₂ to (H₂O)₁₃, by the means of about 16 searches of each. Without them, it's that of one molecule in the continuum, at 55.34 mol/L.", "properties": "Charges, spins and Wiberg's bond orders are of ωB97M-V's orbitals in SMD, in intrinsic atomic orbitals that are built on the free atoms' Hartree–Fock orbitals. The frontier levels are that calculation's too, where the lowest empty one is often a diffuse state, and the dipole is about the centre of mass.", "tests": "Of 464 species that were searched again with twice the starts, 13 came out over 14 kJ/mol lower with outer waters, which is 2.5 powers of ten in a constant, and 13 as much higher. The largest fall was 25 kJ/mol. Of 925 searches of outer waters on ions that had several, 1 ended over 25 kJ/mol above their middle one, or the lower of two. Such a stray is left out, but wouldn't be noticed in a complex with a ligand, which nearly always has only one. In 189 reactions with no outer waters, ωB97M-V/def2-QZVPPD was 2.9 kJ/mol from the main method on average (4.2% of their free energies' mean size). In 189 reactions with no outer waters, ωB97M-V by Psi4 was 0.9 kJ/mol from the main method on average (1.3% of their free energies' mean size).", "runs": "The runs below include those on rival forms, whose warnings needn't apply to the forms that are used."}, "free_energy's_parts_kJ_per_mol": {"ωB97M-V energy in a vacuum": -845.5, "ωB97M-V SMD solvation": 792.8, "B3LYP-D4 nuclear motion, with spin and symmetry": 30.7, "total with no outer waters": -21.9, "ωB97M-V change to the model with outer waters": 2.8, "total with 12 outer waters": -19.1}, "species": [{"species": "[Mn(H₂O)₆]²⁺", "spin": "sextet", "spins_tried": ["sextet"], "ωB97M-V_⟨S²⟩": 8.752, "coordination_number": 6, "shape": "octahedral", "bonds_to_the_centre": [{"donor": "H₂O", "B3LYP-D4_lengths_Å": [2.21, 2.212, 2.213, 2.213, 2.215, 2.215], "ωB97M-V_bond_orders": [0.15, 0.15, 0.15, 0.15, 0.15, 0.15]}], "ωB97M-V_charges_e": {"Mn": 1.48, "H₂O, on average": 0.09}, "ωB97M-V_spin_on_the_centre": 4.81, "most_positive_proton": {"on": "O", "ωB97M-V_charge_e": 0.435, "B3LYP-D4_bond_length_Å": 0.971}, "ωB97M-V_levels_eV": {"highest filled": -10.016, "lowest empty": 0.285}, "ωB97M-V_dipole_D": 3.4, "ωB97M-V_SMD_solvation_energy_kJ_per_mol": -900.8, "B3LYP-D4_zero_point_energy_kJ_per_mol": 376.2, "symmetry_number": 24, "searched": {"relaxations by the learned potential": 264, "constitutions ranked by DFT": 10, "forms that DFT began to relax": 6}, "other_forms": [{"form": "[Mn(H₂O)₇]²⁺", "spin": "sextet", "shape": "capped trigonal prismatic", "donors": {"H₂O": 7}}, {"form": "[Mn(H₂O)₅]²⁺", "spin": "sextet", "shape": "trigonal bipyramidal", "donors": {"H₂O": 5}}], "forms_compared_with_outer_waters": {"about": "Each is from its own search, and as DFT left it. Their free energies are by ωB97M-V and the learned potential's vibrations, and are unsure by about 10 kJ/mol. ", "forms": [{"form": "[Mn(H₂O)₆]²⁺", "spin": "sextet", "shape": "octahedral", "donors": {"H₂O": 6}, "free_energy_kJ_per_mol": 0}, {"form": "[Mn(H₂O)₇]²⁺", "spin": "sextet", "shape": "capped trigonal prismatic", "donors": {"H₂O": 7}, "free_energy_kJ_per_mol": 14}]}, "its_clusters_with_outer_waters": [{"hydrogen_bonds_given_to_the_outer_waters": 12, "hydrogen_bonds_taken_from_them": 3, "ωB97M-V_charge_on_them_e": 0.6, "B3LYP-D4_bonds_to_the_centre_Å": {"H₂O": [2.188, 2.193, 2.224, 2.242, 2.256, 2.274]}, "ωB97M-V_chemical_potential_less_that_with_no_outer_waters_kJ_per_mol": -12.7}, {"hydrogen_bonds_given_to_the_outer_waters": 12, "hydrogen_bonds_taken_from_them": 4, "ωB97M-V_charge_on_them_e": 0.56, "B3LYP-D4_bonds_to_the_centre_Å": {"H₂O": [2.191, 2.219, 2.229, 2.239, 2.254, 2.256]}, "ωB97M-V_chemical_potential_less_that_with_no_outer_waters_kJ_per_mol": -19.8}]}, {"species": "CH₂N₅⁻", "spin": "singlet", "most_positive_proton": {"on": "N", "ωB97M-V_charge_e": 0.323, "B3LYP-D4_bond_length_Å": 1.018}, "ωB97M-V_most_negative_donor's_charge_e": -0.46, "ωB97M-V_levels_eV": {"highest filled": -8.246, "lowest empty": 1.527}, "ωB97M-V_dipole_D": 6.86, "ωB97M-V_SMD_solvation_energy_kJ_per_mol": -283.6, "B3LYP-D4_zero_point_energy_kJ_per_mol": 131.9, "symmetry_number": 1, "searched": {"relaxations by the learned potential": 176, "constitutions ranked by DFT": 1, "forms that DFT began to relax": 3}, "its_clusters_with_outer_waters": [{"hydrogen_bonds_given_to_the_outer_waters": 1, "hydrogen_bonds_taken_from_them": 5, "ωB97M-V_charge_on_them_e": -0.41, "ωB97M-V_chemical_potential_less_that_with_no_outer_waters_kJ_per_mol": 4.0}, {"hydrogen_bonds_given_to_the_outer_waters": 1, "hydrogen_bonds_taken_from_them": 6, "ωB97M-V_charge_on_them_e": -0.39, "ωB97M-V_chemical_potential_less_that_with_no_outer_waters_kJ_per_mol": 0.6}, {"hydrogen_bonds_given_to_the_outer_waters": 2, "hydrogen_bonds_taken_from_them": 6, "ωB97M-V_charge_on_them_e": -0.38, "ωB97M-V_chemical_potential_less_that_with_no_outer_waters_kJ_per_mol": 3.7}]}, {"species": "[Mn(CH₂N₅)(H₂O)₅]⁺", "spin": "sextet", "spins_tried": ["sextet"], "ωB97M-V_⟨S²⟩": 8.752, "coordination_number": 6, "shape": "octahedral", "opposite_each_other": ["H₂O and H₂O", "H₂O and H₂O", "H₂O and ring N (like atom 2) of CH₂N₅"], "bonds_to_the_centre": [{"donor": "ring N (like atom 2) of CH₂N₅", "B3LYP-D4_lengths_Å": [2.192], "ωB97M-V_bond_orders": [0.2]}, {"donor": "H₂O", "B3LYP-D4_lengths_Å": [2.195, 2.228, 2.229, 2.255, 2.257], "ωB97M-V_bond_orders": [0.16, 0.14, 0.15, 0.14, 0.14]}], "ωB97M-V_charges_e": {"Mn": 1.46, "CH₂N₅": -0.78, "H₂O, on average": 0.06}, "ωB97M-V_spin_on_the_centre": 4.8, "most_positive_proton": {"on": "O", "ωB97M-V_charge_e": 0.436, "B3LYP-D4_bond_length_Å": 0.971}, "ωB97M-V_levels_eV": {"highest filled": -8.716, "lowest empty": 0.47}, "ωB97M-V_dipole_D": 14.75, "ωB97M-V_SMD_solvation_energy_kJ_per_mol": -360.8, "B3LYP-D4_zero_point_energy_kJ_per_mol": 456.3, "symmetry_number": 4, "searched": {"relaxations by the learned potential": 660, "constitutions ranked by DFT": 93, "forms that DFT began to relax": 14}, "other_forms": [{"form": "[Mn(CH₂N₅)(H₂O)₅]⁺", "spin": "sextet", "shape": "octahedral", "donors": {"ring N (like atom 1) of CH₂N₅": 1, "H₂O": 5}}, {"form": "[Mn(CH₂N₅)(H₂O)₄]⁺", "spin": "sextet", "shape": "trigonal bipyramidal", "donors": {"ring N (like atom 1) of CH₂N₅": 1, "H₂O": 4}}], "B3LYP-D4_harmonic_wavenumbers_cm⁻¹": "29 32 45 56 75 78 83 90 99 104 113 120 129 140 173 193 220 255 268 277 285 287 294 315 321 330 339 359 432 446 480 483 493 508 549 694 727 755 771 786 1057 1098 1107 1191 1249 1300 1466 1540 1573 1574 1575 1582 1582 1616 3442 3543 3551 3654 3753 3754 3756 3800 3801 3829 3830 3833", "B3LYP-D4_atoms_Å": "Mn 0.000 0.000 0.000; N 3.493 1.444 4.011; C 2.310 1.245 3.343; N 2.213 0.823 2.074; N 0.891 0.711 1.872; N 0.229 1.040 2.946; N 1.091 1.386 3.904; H 3.432 2.059 4.818; H 4.297 1.639 3.420; O -0.943 -0.604 -1.888; O -1.875 0.217 1.234; O 2.189 -0.212 -0.507; O -0.194 2.054 -0.844; O 0.008 -2.174 0.488; H -0.909 -0.005 -2.651; H -0.742 -1.488 -2.236; H -1.553 0.611 2.075; H -2.557 0.821 0.902; H 2.522 0.306 -1.257; H 2.616 0.171 0.296; H 0.000 2.178 -1.787; H 0.303 2.750 -0.384; H 0.852 -2.527 0.814; H -0.657 -2.462 1.134", "forms_compared_with_outer_waters": {"about": "Each is from its own search, and as DFT left it. Their free energies are by ωB97M-V and the learned potential's vibrations, and are unsure by about 10 kJ/mol. ", "forms": [{"form": "[Mn(CH₂N₅)(H₂O)₅]⁺", "spin": "sextet", "shape": "octahedral", "donors": {"ring N (like atom 2) of CH₂N₅": 1, "H₂O": 5}, "free_energy_kJ_per_mol": 0}, {"form": "[Mn(CH₂N₅)(H₂O)₅]⁺", "spin": "sextet", "shape": "octahedral", "donors": {"ring N (like atom 1) of CH₂N₅": 1, "H₂O": 5}, "free_energy_kJ_per_mol": 11}]}, "its_clusters_with_outer_waters": [{"hydrogen_bonds_given_to_the_outer_waters": 9, "hydrogen_bonds_taken_from_them": 7, "ωB97M-V_charge_on_them_e": 0.22, "B3LYP-D4_bonds_to_the_centre_Å": {"ring N (like atom 2) of CH₂N₅": [2.265], "H₂O": [2.192, 2.202, 2.234, 2.255, 2.268]}, "ωB97M-V_chemical_potential_less_that_with_no_outer_waters_kJ_per_mol": -19.8}], "the_first_cluster's_B3LYP-D4_atoms_Å": "Mn 0.000 0.000 0.000; N 3.169 1.223 4.273; C 1.976 1.032 3.611; N 1.815 1.156 2.289; N 0.554 0.749 2.064; N -0.009 0.410 3.186; N 0.853 0.576 4.189; H 3.070 1.426 5.267; H 3.807 1.869 3.811; O -0.197 -0.688 -2.072; O -2.183 -0.045 0.284; O 2.253 -0.052 -0.261; O 0.024 2.123 -0.760; O 0.105 -2.103 0.746; H -0.861 -0.204 -2.621; H -0.420 -1.648 -2.104; H -2.478 -0.098 1.225; H -2.590 0.760 -0.107; H 2.538 0.286 -1.154; H 2.594 0.571 0.407; H 0.277 2.200 -1.713; H 0.678 2.683 -0.268; H 1.003 -2.294 1.118; H -0.565 -2.414 1.411; O 0.556 2.181 -3.444; H -0.324 1.777 -3.651; H 0.576 3.040 -3.891; O -2.688 2.243 -1.130; H -3.209 3.038 -0.940; H -1.751 2.463 -0.916; O -2.599 -0.409 2.954; H -1.692 -0.063 3.188; H -3.229 -0.002 3.566; O -1.855 0.953 -3.459; H -2.350 1.432 -2.759; H -2.503 0.683 -4.153; O -1.825 -2.969 2.427; H -2.212 -2.116 2.740; H -1.484 -3.401 3.225; O -0.492 -3.375 -1.629; H -0.281 -3.071 -0.714; H -1.393 -3.728 -1.575; O 3.943 -1.547 3.761; H 4.902 -1.681 3.709; H 3.833 -0.598 4.000; O 1.909 3.472 0.682; H 2.081 2.700 1.272; H 2.724 3.586 0.170; O 2.850 0.790 -2.741; H 3.595 1.406 -2.815; H 2.065 1.296 -3.055; O 0.234 -0.014 6.844; H 0.465 0.176 5.898; H 0.519 -0.929 6.988; O 2.734 -2.328 1.366; H 3.134 -2.013 2.210; H 2.813 -1.577 0.744; O -3.551 0.148 -5.468; H -4.281 0.762 -5.647; H -3.987 -0.696 -5.269"}], "run_times": ["a search by a learned potential (OrbMol-v2, with a cheap continuum), with single points by B3LYP-D4 in C-PCM water in PySCF, 3 runs (3 to 22 atoms): 18 to 195 s each on 8 vCPUs (AMD EPYC).", "relaxation of the likeliest forms by B3LYP-D4 in C-PCM water, in PySCF, 2 runs (19 to 22 atoms): 229 to 803 s each on 8 vCPUs (AMD EPYC).", "a search by a learned potential (OrbMol-v2, with a cheap continuum), with single points and forces by B3LYP-D4 in C-PCM water in PySCF (22 atoms): 303 s on 8 vCPUs (AMD EPYC).", "relaxation of the likeliest forms by B3LYP-D4 in C-PCM water, in PySCF, 2 runs (3 to 8 atoms): 17 to 67 s each on 4 vCPUs (AMD EPYC).", "vibrations by B3LYP-D4 in C-PCM water, in PySCF, 2 runs (3 to 8 atoms): 5 to 66 s each on 4 vCPUs (AMD EPYC).", "def2-TZVPD single points in PySCF, in four functionals in SMD water, and in ωB97M-V also in C-PCM and a vacuum, 10 runs (3 to 24 atoms): 11 to 1,232 s each on 4 vCPUs (AMD EPYC, Intel Xeon).", "vibrations by B3LYP-D4 in C-PCM water, in PySCF, 6 runs (16 to 24 atoms): 174 to 1,094 s each on 16 vCPUs (AMD EPYC).", "a search of outer waters by a learned potential (OrbMol-v2, with a cheap continuum), 9 runs (44 to 60 atoms): 606 to 1,579 s each on 32 vCPUs (AMD EPYC, Intel Xeon).", "relaxation with outer waters by B3LYP-D4 in C-PCM water, in PySCF, 7 runs (44 to 58 atoms): 413 to 1,452 s each on 16 vCPUs (AMD EPYC, Intel Xeon).", "def2-TZVPD single points in PySCF, in three functionals in SMD water, 5 runs (44 to 55 atoms): 691 to 1,376 s each on 16 vCPUs (Intel Xeon).", "def2-TZVPD single points in PySCF, in three functionals in SMD water, 4 runs (58 to 60 atoms): 956 to 1,551 s each on 32 vCPUs (AMD EPYC, Intel Xeon).", "vibrations with outer waters by B3LYP-D4 in C-PCM water, in PySCF, 14 runs (44 to 60 atoms): 1,327 to 2,537 s each on 32 vCPUs (AMD EPYC, Intel Xeon).", "a search by a learned potential (OrbMol-v2, with a cheap continuum), with single points by B3LYP-D4 in C-PCM water in PySCF (27 atoms): 650 s on 16 vCPUs (AMD EPYC).", "relaxation of the likeliest forms by B3LYP-D4 in C-PCM water, in PySCF, 3 runs (24 to 27 atoms): 280 to 1,162 s each on 16 vCPUs (AMD EPYC).", "a search by a learned potential (OrbMol-v2, with a cheap continuum), with single points and forces by B3LYP-D4 in C-PCM water in PySCF, 2 runs (27 atoms): 781 to 923 s each on 16 vCPUs (AMD EPYC, Intel Xeon).", "def2-TZVPD single points in PySCF, in four functionals in SMD water, and in ωB97M-V also in C-PCM and a vacuum (27 atoms): 801 s on 8 vCPUs (Intel Xeon).", "relaxation with outer waters by B3LYP-D4 in C-PCM water, in PySCF, 2 runs (60 atoms): 1,149 to 1,388 s each on 32 vCPUs (AMD EPYC, Intel Xeon)."]}